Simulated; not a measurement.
{"formula": "Ca2Si", "space_group": "Pnma", "property": "point defect", "of": {"defect": "Al on Si's site"}, "method": {"name": "DD-RSH-CAM supercell at one k-point, with the atoms held where r²SCAN left them after a search in PBEsol, and corrected for its size", "program": "VASP 6.6.1, with our DFT code for the band gap and the permittivities, our DFT code for the step to the valence-band top, and pydefect 0.10.1 for the correction", "known_error": "Four deep acceptors' levels were 0.4 to 1.2 eV deeper than measured. Any check of this hybrid's levels against measurement, here or in the notes, used r²SCAN's step from the supercell's highest filled level to the valence-band top. None was repeated with the hybrid's own step, which is used here. That step is calculated in our DFT code, and is taken to be the same in VASP."}, "notes": ["Those differ slightly, which adds to the error of any difference between the runs, and can by itself fail a check.", "Only the nearest neighbours are listed, so longer bonds may be left out."], "caution": "Some of these results are doubtful; see the notes after them.", "values": {"host_band_gap_eV": 0.67, "stable_charges": [0, -1], "further_charges_may_be_stable": true, "transition_levels": [{"charges": "0/-1", "above_valence_band_eV": null, "below_conduction_band_eV": null}]}, "structure": {"cell": {"a": 7.619, "b": 4.815, "c": 9.007}, "sites": [["Ca", "4c", 0.0194, 0.25, 0.1776], ["Ca", "4c", 0.1537, 0.25, 0.5751], ["Si", "4c", 0.2534, 0.25, 0.8958]], "relaxed_in": "r²SCAN", "starting_structure": "a calculated one from the Materials Project"}, "ground_state": {"method": "r²SCAN", "program": "our DFT code", "energy_above_hull_meV_per_atom": 0, "magnetic_order": "none"}, "notes_on_the_results": {"notes": ["Charges from +1 to −1 were calculated, in a supercell of 48 atoms whose images lie 11.8 Å apart. There, at one mean-value k-point, away from Γ, VASP relaxed seven defect structures with PBEsol, and then, with r²SCAN, the best at each charge that the defect held. A relaxation stops, often at its first step in the second functional, once it is predicted to gain under 4 meV more in the first or 8 meV in the second, and that gain is counted. One that runs out of steps may have up to 50 meV left. The size correction (after Kumagai and Oba) uses a static permittivity of 23 to 27 by axis, from our DFT code's perturbation theory with r²SCAN. That functional gives this crystal a direct gap of only 0.54 eV, so the permittivity is a rough one, from a coarse k-mesh that avoids the points of high symmetry.", "VASP then ran DD-RSH-CAM on three of the defect's structures and on the perfect cell, with the atoms held. Those are the states that were stable in r²SCAN or might become so, and the hybrid hasn't tested any other charge. The valence-band top is the perfect cell's highest level, moved by DD-RSH-CAM's own step from its k-point to the true top, and the gap of 0.7 eV is DD-RSH-CAM's by our DFT code. The step from the perfect cell's highest filled level to the valence-band top is 0.16 eV, by two DD-RSH-CAM runs in our DFT code on r²SCAN's structures: the perfect supercell at its one k-point, and the crystal's own cell on a k-mesh. Having only one k-point shifts that level, usually downwards through the exact exchange, and counting the step from it cancels that error. DD-RSH-CAM's share of exact exchange falls from 100% at short range to 8% at long range, which is the inverse of the crystal's electronic permittivity, and is half way between at 0.4 Å.", "A carrier is widely spread in the hybrid. In so small a cell its exchange with itself and the size correction then make its level too deep, so that isn't settled. In our tests such acceptors came out 0.15 to 0.35 eV deeper than measured.", "A charge of +1 isn't counted, since its last carriers are probably the band's own, which only so small a cell holds near the defect.", "As the Fermi level rises through the gap, the defect's charge seems to go from +1 to 0, then −1. (+1/0) isn't settled, and came out 0.03 eV above the valence-band top and 0.64 eV below the conduction-band bottom. (0/−1) isn't settled, and came out 0.33 eV above the valence-band top and 0.34 eV below the conduction-band bottom.", "Counting from the valence-band top, the study from r²SCAN's energies, in HSE06's gap of 0.7 eV, has (0/−1) at 0.27 eV. That puts (0/−1) 0.44 eV below HSE06's conduction-band bottom.", "At a charge of −1, it has 9 Ca at 3.02 to 3.53 Å, where Si had 9 Ca at 2.98 to 3.56 Å. At a charge of 0, with one unpaired electron, it has 9 Ca at 3.03 to 3.55 Å, where Si had 9 Ca at 2.98 to 3.56 Å. At a charge of +1, it has 9 Ca at 3.03 to 3.57 Å, where Si had 9 Ca at 2.98 to 3.56 Å.", "At a charge of +1 a carrier has a wide orbital, which in so small a cell gains up to 0.14 eV too much by exchange with itself, so it may be bound that much less.", "The remaining notes are on the crystal's structure and ground state.", "At its size, the gap in r²SCAN is typically 20 to 40% too narrow, by our tests, and can be under half the real one."]}, "run_times": {"this_property": ["Our DFT code, r²SCAN DFPT permittivity and Born charges with their ground state (12 atoms, 120 k-points, further k-points of its own for the field's response): 69 s on 16 vCPUs (AMD EPYC).", "Our DFT code, RPA@r²SCAN dielectric matrix at one q-point with its ground state (12 atoms, 2 k-points, 1,378 empty bands, 150 eV screening cutoff): 30 s on 16 vCPUs (AMD EPYC).", "Our DFT code, DD-RSH-CAM single point (12 atoms, 54 k-points): 99 s on 16 vCPUs (AMD EPYC).", "Our DFT code, DD-RSH-CAM's screened stand-in single point with band energies (12 atoms, 54 k-points, bands at 2 k-points): 1.9 min on 16 vCPUs (AMD EPYC).", "Our DFT code, r²SCAN single point (12 atoms, 45 k-points): 7 s on 4 vCPUs (AMD EPYC).", "Our DFT code, HSE06 single point with band energies (12 atoms, 54 k-points, bands at 2 k-points): 88 s on 16 vCPUs (AMD EPYC).", "Our DFT code, r²SCAN single point with band energies (12 atoms, 72 k-points, bands at 4 k-points): 14 s on 4 vCPUs (AMD EPYC).", "Our DFT code, r²SCAN DFPT permittivity and Born charges with their ground state (12 atoms, 45 k-points): 2.3 min on 16 vCPUs (AMD EPYC).", "Our DFT code, r²SCAN DFPT Γ-point phonons with their ground state (12 atoms, 45 k-points): 6.8 min on 16 vCPUs (AMD EPYC).", "pydefect, finite-size charge corrections, 9 runs: 2 to 3 s each on 4 vCPUs (AMD EPYC), summing to 20 s.", "Our DFT code, DD-RSH-CAM single point of the perfect supercell for the step to the valence-band top (48 atoms, 1 k-point): 39 s on 16 vCPUs (Intel Xeon).", "Our DFT code, DD-RSH-CAM single point with band edges for the step to the valence-band top (12 atoms, 60 k-points): 29 s on 16 vCPUs (Intel Xeon).", "Its runs, timed or not, include those on the perfect crystal, and the semilocal search for the defect's structures."]}}